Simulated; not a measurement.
{"formula": "Ta4FeAs", "space_group": "P4/mcc", "property": "relaxed structure and formation energy", "method": {"name": "r²SCAN", "program": "dft", "known_error": "On magnetic metals in our tests, it missed measured formation enthalpies by 0.08 eV per atom and volumes by 2% on average. Its competing phases and elements may have used any of our builds. Put on one zero, their energies agreed within 0.13 meV per atom in nine of ten, but about one magnetic run in fifty ended in another state."}, "notes": ["A learned potential took the relaxation's first steps, and DFT finished it. No distortion of lower symmetry was looked for, except any that an order of spins or orbitals brings, so the crystal may be unstable against one.", "The values with spin–orbit coupling rest on a further run, with no atom moved and the spins started along c. All the others leave it out.", "The hull is built from a list of measured and predicted phases of these elements, in the same method. Most of those were relaxed by a learned potential and then loosely by DFT, which in a few left the potential's cell as it was.", "In our tests the cohesive energies of 22 transition metals missed by 0.4 eV per atom on average, and a compound carries its elements' errors in proportion.", "The states at the Fermi level are averaged over about 0.1 eV.", "The formation energy is relative to bcc Ta, ferromagnetic bcc Fe and black As (not its usual form).", "Our list of phases has no other structure of this formula, so none was compared.", "r²SCAN puts the magnetic metals Cr, Fe and Co too low in energy beside many of their compounds, so one that has been made can seem unstable, most of all where that element is among its competing phases. In our tests, the formation energies of CoSb, Co₂P, Zr₂Co, HfCo₂, FeGe, FeSi and Cr₃Si lay about 0.1 to 0.2 eV per atom above measured ones, but those of Pt's alloys with Cr or Fe (CrPt₃, FePt, FePt₃ and Fe₃Pt) lay about as far below."], "caution": "Some of these results are doubtful; see the notes after them.", "structure": {"cell": {"a": 6.152, "c": 5.155}, "sites": [["Ta", "8m", 0.1471, 0.3254, 0], ["Fe", "2a", 0, 0, 0.25], ["As", "2c", 0.5, 0.5, 0.25]], "relaxed_in": "r²SCAN", "before_relaxation": {"source": "a calculated one, made by putting other elements into a structure from the Materials Project or the Crystallography Open Database and relaxing it with the learned potential PET-OMat", "space_group": "P4/mcc", "cell": {"a": 6.193, "c": 5.154}, "sites": [["Ta", "8m", 0.1481, 0.3265, 0], ["Fe", "2a", 0, 0, 0.25], ["As", "2c", 0.5, 0.5, 0.25]]}}, "values": {"formation_energy_eV_per_atom": -0.219, "energy_above_hull_meV_per_atom": 79, "cohesive_energy_eV_per_atom": 6.78, "band_gap_eV": 0.0, "states_at_fermi_level_per_eV_per_atom": 0.62, "unenhanced_sommerfeld_coefficient_mJ_per_K2_per_mol_of_atoms": 1.47, "density_g_per_cm3": 14.55, "volume_Å3_per_atom": 16.26, "magnetic_order": "ferromagnetic", "kind_of_order_is_decided_in_this_method": false, "net_moment_μB_per_formula_unit": 0.16, "formation_energy_with_spin_orbit_eV_per_atom": -0.229, "band_gap_with_spin_orbit_eV": 0.0, "states_at_fermi_level_with_spin_orbit_per_eV_per_atom": 0.57, "dimensions_of_bonding": 3, "is_polar": false, "nearest_neighbours_Å": {"Ta–Fe": 2.55, "As–As": 2.58}, "neighbours": {"Ta": "2 Fe at 2.55 Å, 2 As at 2.74 Å and 11 Ta at 2.81 to 3.43 Å", "Fe": "8 Ta at 2.55 Å and 2 Fe at 2.58 Å", "As": "2 As at 2.58 Å and 8 Ta at 2.74 Å"}, "lowest_mixture_of_other_formulas": [{"formula": "Ta3As", "space_group": "P4_2/n", "share_of_atoms": 0.667, "formation_energy_eV_per_atom": -0.402, "structure_is_from": "the Materials Project"}, {"formula": "Ta7Fe6", "space_group": "R-3m", "share_of_atoms": 0.167, "formation_energy_eV_per_atom": -0.089, "structure_is_from": "the Materials Project"}, {"formula": "Ta6Fe7", "space_group": "R-3m", "share_of_atoms": 0.167, "formation_energy_eV_per_atom": -0.094, "structure_is_from": "the Materials Project"}], "energy_above_that_mixture_meV_per_atom": 79}, "notes_on_the_results": {"notes": ["The magnetic order is undecided, since the lowest states are too close to rank with confidence. DFT often gives a metal weak moments that the real one lacks, so this one's may not be real.", "The moments vanish in a run with spin–orbit coupling, so the magnetic order that is given may exist only without it."]}, "run_times": {"relaxation_and_ground_state": ["r²SCAN single point, 21 runs: from 7 s (12 atoms, 250 k-points, light settings) to 4.5 min (24 atoms, 128 k-points, spin-polarised, light settings) on 4 vCPUs, summing to 25 min.", "r²SCAN relaxation, 3 runs (12 atoms): from 27 s (180 k-points, 4 steps) to 52 s (160 k-points, spin-polarised, 7 steps) on 4 vCPUs, summing to 1.8 min.", "r²SCAN single point with band energies (12 atoms, 432 k-points, bands at 115 k-points, spin-polarised): 95 s on 4 vCPUs (Intel Xeon 6975P-C).", "r²SCAN single point with density of states (12 atoms, 108 k-points, 864-point k-mesh for the density of states, spin-polarised): 48 s on 4 vCPUs (AMD EPYC).", "r²SCAN+SOC single point with density of states, 2 runs (12 atoms, 108 k-points, 864-point k-mesh for the density of states): 2.6 to 4.7 min each on 4 vCPUs (Intel Xeon).", "r²SCAN+SOC single point with density of states (12 atoms, 108 k-points, 864-point k-mesh for the density of states): 7.4 min on 16 vCPUs (AMD EPYC).", "Together these used 4.4 vCPU-hours."]}}